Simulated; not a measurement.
{"material": "amorphous SiO₂/largely crystalline HfO₂ with an oxide layer of 50% Al and 50% Ta, at 10.9×10¹⁴ cations/cm²", "family": "thinner and thicker dipole layers between amorphous silica and largely crystalline hafnia", "design": {"dopant": "Ta", "codopant": "Al", "share": 50, "cations": 12}, "added_cations_1e14_per_cm2": {"Al": 5.44, "Ta": 5.44}, "method": "Learned potentials made this structure. NEP89 quenched the two films, and PET-MAD relaxed them, and then, with every mass set to 25 u, melted the middle of the stack at 5000 K, held it at 3200 K for 4.5 ps, cooled it to 1400 K in 9 ps and then to 100 K, and relaxed it. r²SCAN at 500 eV (PAW, Γ point, dipole correction) then relaxed it for up to 12 steps, towards 0.12 eV/Å. Atoms tagged 0 stayed where the potentials put them, and those tagged 2 moved as one body. The undoped stacks' and crystalline oxides' values were calculated beforehand in the DFT code, with the same PAW files. A threshold shift is the vacuum step of a blank, which is the same stack with a layer of HfO₂, less this stack's. The blank's layer has as many cations as this one. What HSE06 adds to the blank is taken from a blank with eight. No cell was tested for whether bonds still join the silica to the hafnia.", "check_against_measurements": "At this dose the method failed its check. With La, Al and Y, mean shifts from the blank were 0.37 V off, where predicting no shift gives 0.29, though the three came out in the measured order. From the stack with no layer, which wasn't the check's zero, they were 0.20 V off. The measured values were interpolated or scaled from other doses, and the other elements and quantities are unchecked at this one. Measured with Al alone, in other stacks: +40 mV for each 10¹⁴/cm² (Suarez-Segovia et al., IEEE Electron Device Letters), and +0.12 V for 0.56 nm of its oxide (Zheng et al., IEEE Transactions on Electron Devices, 2022). Measured with Ta alone, in other stacks: about +0.1 V from a cap of unknown dose (Sato et al., VLSI Symposium 2008).", "limits": "There is no silicon channel, gate metal or fixed charge, and the layer was put at the interface by hand. The potentials have no explicit long-range electrostatics. PET-MAD's energies favour large dipoles more than r²SCAN's do, so it probably exaggerates differences between layers. The slab's free faces can set its gap. The melt's height is fixed by an assumed volume for each oxide, which the added thickness mostly repeats.", "note": "This is one small glass. Its step scatters from glass to glass by 0.6 to 1.2 V, depending on the layer, so only the mean of many is a prediction. A state's shares are as the DFT code divides it among the atoms, and another division would give other shares.", "zero_of_the_shifts": "The blank only adds HfO₂ to HfO₂, which should shift nothing, yet its vacuum step lies 0.41 ± 0.05 V from that of the stack with no layer, for an unknown cause. So the zero of these shifts is unsure by about that much, and those from the blank were mostly more negative than the measured ones.", "threshold_shift_of_all_cells_V": {"mean": 0.024, "standard_error": 0.073, "cells": 128, "mean_from_the_stack_with_no_layer": 0.434}, "r2SCAN": {"vacuum_step_hafnia_less_silica_eV": 0.3, "slab_gap_eV": 3.081, "highest_filled_state_shares": {"O": 0.95, "Si": 0.0, "Hf": 0.05, "Al": 0.0, "Ta": 0.0}, "lowest_empty_state_shares": {"O": 0.36, "Si": 0.01, "Hf": 0.04, "Al": 0.01, "Ta": 0.58}, "threshold_shift_V": -2.146, "largest_force_left_eV_per_angstrom": 0.093, "dopants": {"Al": {"effective_coordination_number": 4.0, "oxygen_bond_angstrom": 1.788, "share_of_its_oxygens_on_Si": 0.14, "share_of_its_oxygens_on_Hf": 0.43}, "Ta": {"effective_coordination_number": 4.42, "oxygen_bond_angstrom": 1.91, "share_of_its_oxygens_on_Si": 0.24, "share_of_its_oxygens_on_Hf": 0.36}}, "Si_O_Si_bridges": 44, "oxygens_on_one_Si": 8, "O_O_bonds": 0}, "structure_from_the_learned_potentials": {"cell_angstrom": [10.5, 10.5, 30.0], "elements": "O O Si O O O O Si Si O O Si O O O Si O O Si Si Si O O Si O O O Si O O Si Si O O O O O Si Si O O O Si Si O O Si O O Si O O O O O O O O O Si O Si Si O O O O Si Si O O Si O Hf O Hf O Hf Hf O O Hf Hf O O O O Hf O O O O O O O Hf O Hf O Hf O Hf O O Hf O O Hf O O O Hf O Hf O O O O O Hf O O O Hf O O O O Hf Hf O Hf Hf Hf O O O Hf O O O O O Hf O O Al O O O O O O O O O O O O Ta O O Ta Al Ta O O Ta O O O Al Al Al Ta O O Al O Ta", "tags": "011101000101001110010010000011001100010010101110111010100001101011110111112211121121222211222112111112122111222222221111121112121221121222211222111111111111111111111111111111111111", "positions_angstrom": [[2.293, 9.936, 7.001], [7.305, 0.44, 10.341], [5.002, 8.433, 13.156], [2.866, 5.743, 10.47], [10.026, 10.475, 7.207], [8.741, 0.201, 16.016], [7.614, 9.796, 5.898], [3.198, 8.731, 6.407], [0.568, 2.601, 8.475], [3.522, 1.625, 12.341], [9.346, 1.275, 5.11], [3.881, 0.284, 11.489], [1.461, 1.271, 8.482], [9.196, 4.045, 5.241], [6.158, 2.955, 12.137], [6.448, 6.009, 9.561], [6.504, 7.686, 13.071], [6.15, 9.936, 8.054], [1.002, 10.329, 7.901], [7.511, 3.575, 12.792], [3.392, 6.002, 7.283], [3.493, 7.612, 7.56], [9.117, 7.156, 12.039], [0.441, 7.893, 5.607], [5.853, 1.203, 6.092], [0.282, 7.858, 7.248], [1.754, 5.787, 7.35], [6.083, 5.442, 6.549], [7.963, 6.447, 9.929], [4.658, 0.461, 10.085], [0.398, 6.431, 8.059], [9.341, 2.633, 6.03], [6.285, 4.48, 10.07], [3.934, 3.309, 10.38], [2.081, 8.043, 5.335], [0.166, 2.857, 6.933], [4.703, 9.292, 5.925], [2.986, 4.348, 9.568], [6.062, 10.117, 6.437], [10.09, 9.16, 5.026], [4.736, 5.063, 12.121], [6.029, 2.026, 8.553], [4.132, 6.344, 11.334], [9.2, 10.286, 5.801], [0.856, 9.44, 9.312], [1.551, 3.767, 9.13], [0.868, 9.732, 10.919], [9.614, 5.577, 7.463], [0.886, 2.721, 11.761], [5.244, 3.854, 11.161], [9.847, 2.658, 9.55], [6.267, 6.156, 7.992], [3.875, 7.459, 12.463], [4.55, 5.86, 6.082], [2.379, 10.22, 11.248], [10.116, 6.56, 5.095], [7.469, 5.895, 5.776], [5.995, 3.833, 6.553], [8.076, 2.392, 7.01], [6.082, 0.553, 9.291], [4.889, 9.818, 12.349], [9.087, 5.544, 5.886], [10.064, 3.245, 11.054], [3.85, 4.76, 8.253], [9.859, 4.84, 11.15], [10.104, 0.165, 11.278], [5.303, 6.891, 10.32], [9.396, 6.285, 10.631], [6.465, 2.39, 7.035], [8.662, 2.731, 11.829], [0.102, 6.707, 9.628], [7.872, 6.812, 13.12], [2.915, 9.486, 16.897], [8.424, 0.784, 20.838], [4.639, 0.466, 22.965], [8.131, 1.728, 24.544], [3.04, 9.979, 21.29], [1.033, 3.396, 20.761], [9.25, 1.044, 17.744], [6.377, 2.879, 24.973], [6.159, 6.714, 20.696], [6.538, 8.406, 19.783], [9.877, 4.313, 23.441], [2.184, 1.824, 20.321], [4.638, 5.716, 22.959], [9.884, 0.437, 24.918], [1.127, 0.471, 22.96], [4.633, 6.975, 24.541], [0.858, 3.723, 18.727], [1.285, 8.822, 19.694], [9.886, 8.129, 24.971], [8.134, 8.444, 23.158], [4.635, 8.442, 23.152], [6.253, 9.678, 21.316], [6.39, 4.342, 21.231], [4.631, 1.728, 24.544], [8.034, 9.852, 19.205], [4.479, 5.58, 20.846], [8.13, 1.992, 19.136], [6.452, 3.113, 19.608], [4.817, 9.41, 19.022], [1.128, 1.728, 24.543], [9.111, 5.57, 16.757], [1.128, 3.195, 23.151], [1.13, 6.979, 24.538], [3.481, 7.087, 20.218], [9.595, 8.241, 17.346], [0.348, 5.548, 17.869], [6.387, 0.438, 24.915], [4.63, 3.19, 23.149], [2.88, 5.686, 24.903], [9.883, 9.565, 23.444], [8.126, 5.721, 22.96], [2.879, 4.309, 23.439], [8.128, 3.194, 23.153], [1.122, 5.719, 22.958], [1.146, 4.314, 16.3], [9.983, 6.405, 19.435], [5.277, 0.522, 16.574], [9.751, 8.546, 19.476], [2.815, 4.359, 21.302], [2.881, 8.126, 24.969], [4.776, 4.811, 18.938], [4.761, 0.447, 20.731], [9.793, 4.482, 21.304], [6.381, 5.686, 24.917], [10.376, 0.196, 19.104], [6.381, 8.127, 24.974], [2.872, 8.157, 18.736], [6.386, 9.561, 23.447], [8.139, 0.47, 22.962], [1.15, 0.213, 20.792], [8.25, 5.71, 20.656], [6.379, 4.313, 23.443], [10.167, 1.832, 21.121], [9.878, 2.88, 24.971], [2.881, 0.436, 24.911], [8.132, 6.976, 24.545], [2.88, 2.877, 24.969], [6.528, 1.658, 21.065], [9.819, 9.715, 21.342], [1.133, 8.445, 23.147], [9.877, 5.687, 24.913], [2.884, 9.561, 23.444], [0.708, 9.184, 14.941], [2.414, 3.778, 13.919], [1.686, 10.453, 15.968], [8.365, 7.723, 20.679], [8.803, 2.746, 16.58], [8.805, 7.301, 14.424], [6.711, 5.598, 16.316], [7.8, 4.578, 18.923], [7.329, 7.205, 18.31], [1.84, 6.778, 17.732], [2.38, 0.856, 14.648], [7.696, 3.09, 14.29], [0.051, 1.913, 14.121], [6.09, 3.342, 17.315], [0.769, 1.259, 16.878], [4.928, 9.222, 16.494], [4.918, 1.772, 19.148], [8.184, 0.56, 13.291], [1.951, 2.127, 13.341], [1.59, 2.84, 17.242], [8.856, 1.576, 14.74], [4.573, 8.729, 14.688], [3.766, 5.284, 15.824], [5.006, 5.477, 17.153], [1.274, 6.448, 14.296], [7.601, 5.218, 12.852], [4.637, 7.334, 17.424], [7.811, 4.201, 17.096], [4.806, 2.037, 17.39], [2.173, 5.045, 15.101], [0.232, 7.868, 13.786], [3.262, 2.635, 17.04], [0.785, 8.497, 12.088], [8.48, 0.733, 11.571], [6.728, 8.608, 16.218], [8.129, 7.33, 16.689]]}, "structure_after_r2SCAN": {"cell_angstrom": [10.5, 10.5, 30.0], "elements": "O O Si O O O O Si Si O O Si O O O Si O O Si Si Si O O Si O O O Si O O Si Si O O O O O Si Si O O O Si Si O O Si O O Si O O O O O O O O O Si O Si Si O O O O Si Si O O Si O Hf O Hf O Hf Hf O O Hf Hf O O O O Hf O O O O O O O Hf O Hf O Hf O Hf O O Hf O O Hf O O O Hf O Hf O O O O O Hf O O O Hf O O O O Hf Hf O Hf Hf Hf O O O Hf O O O O O Hf O O Al O O O O O O O O O O O O Ta O O Ta Al Ta O O Ta O O O Al Al Al Ta O O Al O Ta", "tags": "011101000101001110010010000011001100010010101110111010100001101011110111112211121121222211222112111112122111222222221111121112121221121222211222111111111111111111111111111111111111", "positions_angstrom": [[2.293, 9.936, 7.001], [7.32, 0.402, 10.261], [4.985, 8.274, 13.126], [2.852, 5.668, 10.466], [10.026, 10.475, 7.207], [8.781, -0.178, 15.756], [7.614, 9.796, 5.898], [3.198, 8.731, 6.407], [0.568, 2.601, 8.475], [3.625, 1.528, 12.269], [9.346, 1.275, 5.11], [3.91, 0.156, 11.47], [1.461, 1.271, 8.482], [9.196, 4.045, 5.241], [6.162, 2.819, 12.06], [6.45, 5.922, 9.555], [6.483, 7.518, 12.969], [6.15, 9.936, 8.054], [1.002, 10.329, 7.901], [7.507, 3.414, 12.748], [3.392, 6.002, 7.283], [3.493, 7.612, 7.56], [9.099, 7.039, 11.99], [0.441, 7.893, 5.607], [5.853, 1.203, 6.092], [0.282, 7.858, 7.248], [1.754, 5.787, 7.35], [6.083, 5.442, 6.549], [7.98, 6.324, 9.883], [4.651, 0.359, 10.048], [0.398, 6.431, 8.059], [9.341, 2.633, 6.03], [6.276, 4.388, 10.026], [3.926, 3.228, 10.312], [2.081, 8.043, 5.335], [0.166, 2.857, 6.933], [4.703, 9.292, 5.925], [2.982, 4.299, 9.551], [6.062, 10.117, 6.437], [10.09, 9.16, 5.026], [4.733, 4.939, 12.085], [6.029, 2.026, 8.553], [4.131, 6.232, 11.321], [9.2, 10.286, 5.801], [0.915, 9.396, 9.275], [1.538, 3.769, 9.095], [0.875, 9.604, 10.898], [9.614, 5.577, 7.463], [0.893, 2.555, 11.614], [5.24, 3.739, 11.117], [9.806, 2.628, 9.485], [6.267, 6.156, 7.992], [3.829, 7.342, 12.421], [4.55, 5.86, 6.082], [2.355, 10.164, 11.294], [10.116, 6.56, 5.095], [7.469, 5.895, 5.776], [5.995, 3.833, 6.553], [8.076, 2.392, 7.01], [6.071, 0.54, 9.275], [4.891, 9.659, 12.307], [9.087, 5.544, 5.886], [10.056, 3.146, 11.011], [3.85, 4.76, 8.253], [9.898, 4.745, 11.119], [10.086, 0.01, 11.226], [5.308, 6.792, 10.32], [9.402, 6.177, 10.595], [6.465, 2.39, 7.035], [8.67, 2.612, 11.771], [0.11, 6.665, 9.624], [7.836, 6.644, 13.044], [2.914, 9.152, 16.764], [8.426, 0.304, 20.606], [4.642, -0.033, 22.691], [8.134, 1.229, 24.27], [3.079, 9.493, 20.982], [1.039, 2.906, 20.521], [9.265, 0.553, 17.544], [6.38, 2.38, 24.698], [6.183, 6.229, 20.491], [6.551, 7.903, 19.573], [9.88, 3.814, 23.167], [2.202, 1.339, 20.054], [4.641, 5.216, 22.685], [9.886, -0.062, 24.644], [1.13, -0.028, 22.686], [4.636, 6.476, 24.267], [0.855, 3.301, 18.497], [1.292, 8.287, 19.488], [9.889, 7.629, 24.696], [8.137, 7.945, 22.883], [4.638, 7.943, 22.878], [6.217, 9.21, 21.038], [6.392, 3.857, 20.962], [4.634, 1.229, 24.27], [8.06, 9.385, 18.969], [4.477, 5.108, 20.578], [8.164, 1.513, 18.912], [6.492, 2.647, 19.352], [4.921, 9.008, 18.625], [1.131, 1.229, 24.268], [9.092, 5.135, 16.5], [1.13, 2.696, 22.877], [1.133, 6.48, 24.263], [3.578, 6.676, 19.93], [9.607, 7.763, 17.137], [0.295, 5.106, 17.643], [6.39, -0.062, 24.641], [4.633, 2.69, 22.875], [2.883, 5.187, 24.629], [9.886, 9.066, 23.17], [8.129, 5.222, 22.686], [2.882, 3.81, 23.164], [8.131, 2.695, 22.879], [1.125, 5.22, 22.683], [1.097, 3.915, 16.063], [9.986, 5.933, 19.233], [5.304, 0.234, 16.347], [9.766, 8.066, 19.258], [2.823, 3.889, 21.021], [2.884, 7.627, 24.695], [4.782, 4.372, 18.674], [4.761, 0.031, 20.483], [9.793, 3.978, 21.03], [6.384, 5.187, 24.643], [10.444, -0.334, 18.81], [6.384, 7.628, 24.7], [2.84, 7.678, 18.454], [6.389, 9.062, 23.172], [8.142, -0.029, 22.688], [1.177, -0.279, 20.523], [8.251, 5.233, 20.42], [6.382, 3.814, 23.169], [10.183, 1.326, 20.844], [9.881, 2.38, 24.696], [2.884, -0.063, 24.637], [8.135, 6.476, 24.271], [2.882, 2.378, 24.695], [6.531, 1.191, 20.813], [9.828, 9.236, 21.07], [1.136, 7.946, 22.873], [9.88, 5.188, 24.639], [2.887, 9.062, 23.17], [0.731, 8.871, 14.818], [2.37, 3.509, 13.742], [1.737, 10.121, 15.796], [8.35, 7.259, 20.439], [8.814, 2.326, 16.413], [8.79, 7.057, 14.338], [6.701, 5.227, 16.035], [7.824, 4.104, 18.66], [7.335, 6.672, 18.119], [1.819, 6.305, 17.462], [2.368, 0.553, 14.455], [7.731, 2.923, 14.232], [0.028, 1.606, 13.912], [6.1, 2.958, 17.04], [0.77, 0.89, 16.673], [4.987, 8.941, 16.487], [4.917, 1.371, 18.893], [8.049, 0.397, 13.159], [1.945, 1.859, 13.183], [1.573, 2.465, 17.019], [8.857, 1.307, 14.613], [4.573, 8.462, 14.65], [3.745, 4.935, 15.578], [5.003, 5.073, 16.9], [1.226, 6.142, 14.116], [7.594, 5.058, 12.749], [4.622, 6.893, 17.223], [7.792, 3.797, 16.827], [4.786, 1.714, 17.154], [2.128, 4.752, 14.94], [0.222, 7.598, 13.651], [3.242, 2.284, 16.797], [0.793, 8.311, 11.968], [8.478, 0.62, 11.503], [6.745, 8.268, 16.143], [8.102, 6.908, 16.495]]}, "run_times": ["melt and quench of 2 cells with the learned potential PET-MAD, 64 runs (180 atoms): 3,320 to 6,117 s each on 4 vCPUs (AMD EPYC, Intel Xeon).", "r²SCAN relaxation, 128 runs (180 atoms): 128 to 906 s each on 16 vCPUs (AMD EPYC, Intel Xeon).", "HSE06 single point, 4 runs (180 atoms): 454 to 671 s each on 16 vCPUs (AMD EPYC)."]}